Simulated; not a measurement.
{"formula": "Ti3Ir2CuGa2Al", "space_group": "Amm2", "property": "magnetic ground state among collinear orders", "method": {"name": "r²SCAN", "program": "dft", "known_error": "On metals with no moment on V to Ni or in an f shell in our tests, it told rightly whether a magnet has a net moment or is an antiferromagnet in 4 of 7, gave moments to 7 of 18 that have no magnetic order, and made weak magnets' moments several times too large. Its competing phases and elements may have used one too. Put on one zero, their energies agreed within 0.13 meV per atom in nine of ten, but about one magnetic run in fifty ended in another state."}, "notes": ["The moments are spins alone, and a site's is that within a sphere whose radius is about 0.4 of its atom's shortest bond.", "A label such as Ti2 counts that element's sites, in the structure's order.", "The values with spin–orbit coupling rest on a further run, with no atom moved and the spins started along c. All the others leave it out."], "caution": "Some of these results are doubtful; see the notes after them.", "structure": {"cell": {"a": 2.973, "b": 12.446, "c": 7.174}, "sites": [["Ti", "2a", 0, 0, 0], ["Ti", "4d", 0, 0.1933, 0.4288], ["Ir", "4e", 0.5, 0.1629, 0.1196], ["Cu", "2a", 0, 0, 0.6197], ["Ga", "4e", 0.5, 0.1399, 0.755], ["Al", "2b", 0.5, 0, 0.3437]], "relaxed_in": "r²SCAN", "starting_structure": "a calculated one from the Open Quantum Materials Database"}, "values": {"magnetic_order": "antiferromagnetic", "kind_of_order_is_decided_in_this_method": true, "net_moment_μB_per_formula_unit": 0.0, "site_moments_μB": {"Ti2": [0.21, -0.21]}, "with_spin_orbit": {"sizes_of_spin_moments_μB": {"Ti": {"from": 0.0, "to": 0.2}}}, "without_it_on_the_same_k_points": {"sizes_of_spin_moments_μB": {"Ti": {"from": 0.0, "to": 0.2}}}, "list_of_orders": [{"order": "the ground state's order (spins opposed in all of the Ti2–Ti2 pairs at 3.84 Å)", "energy_meV_per_magnetic_atom": -3.2}, {"order": "no moments", "energy_meV_per_magnetic_atom": 0}]}, "ground_state": {"method": "r²SCAN", "program": "dft", "energy_above_hull_meV_per_atom": 6}, "notes_on_the_results": {"notes": ["By their coarse meshes of k-points, the list's energies can be several meV off.", "Spins are parallel out to 2.97 Å, and opposed in all of the Ti2–Ti2 pairs at 3.86 Å and in all at 4.81 Å. The spins form alternating (011) layers, 2.4 to 3.8 Å apart. Only some starts reach its moments, and DFT often gives such a metal moments that the real one lacks, so this one's may not be real.", "This is the lowest state found from nine collinear starts. The list's distances and energies, per magnetic atom, are from rougher runs with fewer k-points, on the structure relaxed from parallel spins. With the two compared states relaxed and with the full k-points, this state lies 4.1 meV per magnetic atom below the state without moments. The atoms that count as magnetic here are 2/3 of the Ti."]}}